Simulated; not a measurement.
{"formula": "Cu2AsCl6", "space_group": "C2/c", "property": "magnetic ground state among collinear orders", "method": {"name": "r²SCAN+U+rVV10 (U = 3 eV on Cu)", "program": "dft", "known_error": "It can choose the wrong order, or give one to a crystal that really has none, and on three antiferromagnets of divalent Cu in our tests, r²SCAN with a U made the strongest coupling 1.3 to 1.9 times the measured one. Its competing phases and elements may have used any of our builds. Put on one zero, their energies agreed within 0.13 meV per atom in nine of ten, but about one magnetic run in fifty ended in another state."}, "notes": ["The moments are spins alone, and a site's is that within a sphere whose radius is about 0.4 of its atom's shortest bond.", "A label such as Cl3 counts that element's sites, in the structure's order."], "caution": "Some of these results are doubtful; see the notes after them.", "structure": {"cell": {"a": 12.594, "b": 11.205, "c": 6.337, "beta": 107.2}, "sites": [["Cu", "8f", 0.203, 0.0711, 0.4053], ["As", "4e", 0, 0.3823, 0.25], ["Cl", "8f", 0.1108, 0.2546, 0.1523], ["Cl", "8f", 0.1291, 0.398, 0.6429], ["Cl", "8f", 0.1228, -0.0732, 1.1653]], "relaxed_in": "r²SCAN+U+rVV10 (U = 3 eV on Cu)", "starting_structure": "a calculated one from the Alexandria database"}, "values": {"magnetic_order": "ferromagnetic", "kind_of_order_is_decided_in_this_method": false, "net_moment_μB_per_formula_unit": 1.0, "magnetisation_T": 0.055, "site_moments_μB": {"Cu": 0.31, "Cl3": 0.11}, "spin_polarisation_at_fermi_level_percent": -100, "whole_band_gap_of_the_insulating_spin_eV": 3.33, "list_of_orders": [{"order": "parallel spins", "energy_meV_per_magnetic_atom": 0}, {"order": "spins opposed in none of the Cu–Cu pairs at 3.55 Å, all at 4.25 Å and none at 4.91 Å", "energy_meV_per_magnetic_atom": 1.7}, {"order": "spins opposed in none of the Cu–Cu pairs at 3.55 Å, none at 4.25 Å and all at 4.91 Å", "energy_meV_per_magnetic_atom": 2.1}, {"order": "spins opposed in none of the Cu–Cu pairs at 3.55 Å, all at 4.25 Å and all at 4.91 Å", "energy_meV_per_magnetic_atom": 3.0}, {"order": "spins opposed in all of the Cu–Cu pairs at 3.55 Å, none at 4.25 Å and none at 4.91 Å", "energy_meV_per_magnetic_atom": 38}]}, "ground_state": {"method": "r²SCAN+U+rVV10", "program": "dft", "energy_above_hull_meV_per_atom": 91}, "notes_on_the_results": {"notes": ["By their coarse meshes of k-points, the list's energies can be several meV off.", "The polarisation is averaged over about 0.1 eV, and is negative since it favours the minority spin.", "The crystal's relaxation moved far from the starting structure.", "The crystal's strongest bonds, judged by their lengths, formed chains before its relaxation, and now form a three-dimensional network.", "The magnetic order is undecided, since the lowest states are too close to rank with confidence. One of them has opposed spins and no net moment, and the values are for another.", "This is the lowest state found from 16 collinear starts. The list's distances and energies, per Cu, are from rougher runs with fewer k-points, on the structure relaxed from parallel spins. With the full k-points, and relaxed only where that promised a gain, the best other state lies 1.8 meV per Cu higher. The list leaves out further states, from +8.4 up.", "The electrons with a U may settle in several states, and this is the lowest that a search found in this cell.", "It is a half-metal, with its gap in the majority spin.", "The crystal comes out as a metal with its U, which suits insulators: a U favours moments, and an order of charges or orbitals that would open a gap can be missed."]}}